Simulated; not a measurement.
{"formula": "BiO(IO3)", "space_group": "Pca2_1", "property": "point defect", "of": {"defect": "interstitial Bi"}, "method": {"name": "r²SCAN+rVV10 supercell at one k-point, searched from several starting structures in PBEsol, corrected for its size, and set against HSE06's band edges", "program": "VASP 6.6.1, with our DFT code for the band edges and the permittivity, and pydefect 0.10.1 for the correction"}, "notes": ["Charges from +3 to −1 were calculated, in a supercell of 96 atoms whose images lie 11.4 Å apart. There, at one mean-value k-point, away from Γ, VASP relaxed 19 defect structures with PBEsol, and then, with r²SCAN+rVV10, the best at each charge that the defect held. A relaxation stops, often at its first step in the second functional, once it is predicted to gain under 4 meV more in the first or 8 meV in the second, and that gain is counted. One that runs out of steps may have up to 50 meV left. The size correction (after Kumagai and Oba) uses a static permittivity of 17 to 41 by axis.", "Only its likeliest places were calculated, so a lower one may have been missed. Only the nearest neighbours are listed, so longer bonds may be left out. In such a compound of Bi, HSE06's gap may be too wide as well as too narrow, and the levels' depths err with it. The edges' error also passes into the formation energies of charged states, and of those with a shallow or localised carrier.", "The remaining notes are on the crystal's structure and ground state.", "Without spin–orbit coupling, a wide gap in r²SCAN+rVV10 of an oxide of Bi is typically within about 10% of the measured edge of absorption.", "With spin–orbit coupling a gap in r²SCAN+rVV10 is usually too narrow, so it needn't be nearer the real one than the gap without."], "caution": "Some of these results are doubtful; see the notes after them.", "values": {"host_band_gap_eV": 3.54, "stable_charges": null, "transition_levels": [{"charges": "+3/+1", "above_valence_band_eV": 1.79, "below_conduction_band_eV": 1.75}, {"charges": "+1/-1", "above_valence_band_eV": 1.88, "below_conduction_band_eV": 1.67}], "formation_energy_with_fermi_level_at_valence_band_top_eV": {"+3": -0.48, "+2": 1.91, "+1": 3.1, "0": 5.57, "-1": 6.86}, "formation_energy_with_fermi_level_in_mid_gap_eV": 4.84, "growth_for_these_energies": {"chemical_potentials_from_elements_at_0_K_eV": {"Bi": -2.97}, "in_equilibrium_with": ["I₂ gas at 1000 K and 1 bar", "solid Bi₄O₇ from the Materials Project"]}}, "structure": {"cell": {"a": 5.621, "b": 11.016, "c": 5.702}, "sites": [["Bi", "4a", 0.016, 0.1102, 0], ["I", "4a", 0.0021, 0.368, 0.4776], ["O", "4a", 0.1177, 0.2189, 0.3859], ["O", "4a", 0.1531, 0.7017, 0.227], ["O", "4a", 0.2398, 0.001, 0.7359], ["O", "4a", 0.2418, 0.4315, 0.1342]], "relaxed_in": "r²SCAN+rVV10", "starting_structure": "a measured one from the Crystallography Open Database"}, "ground_state": {"method": "r²SCAN+rVV10", "program": "our DFT code", "energy_above_hull_meV_per_atom": 0, "magnetic_order": "none"}, "notes_on_the_results": {"notes": ["Aligned by the mean electrostatic potential, HSE06's valence-band top lies 0.53 eV below r²SCAN+rVV10's, and its conduction-band bottom 0.27 eV above r²SCAN+rVV10's, whose gap is 2.74 eV with the supercell's settings. These values leave out spin–orbit coupling, which narrows the ground state's gap by 0.23 eV. Unless it is said below, a deep level stays put while those edges move, so its depth changes by that edge's shift.", "The level (+3/+1) takes more than one electron at once (negative U), and there the charge +2 lies 0.60 eV higher. The level (+1/−1) takes more than one electron at once (negative U), and there the charge 0 lies 0.59 eV higher.", "At a charge of +3, it has 7 O at 2.26 to 2.71 Å. At a charge of +1, it has 5 O at 2.24 to 2.49 Å, and one I atom has moved 1.0 Å away from it. At a charge of −1, it has 4 O at 2.11 to 2.40 Å, and one I atom has moved 1.9 Å away from it.", "By these energies the crystal can't form from I₂ and O₂ at 1000 K and 1 bar (−1.06 eV for I and −1.10 eV for O), so the growth that needs the least of those gases is taken, whether or not it is the best. From its element at 0 K, whatever else that would form, it costs 2.97 eV less.", "The search stops at a charge of +3, though the defect has more electrons to lose. So a level may be missing, and the formation energy too high where the Fermi level is low.", "A separate search, for the crystal's doping limits, found this defect lower, with a formation energy at the valence-band top of −1.86 eV at a charge of +5 and −0.88 eV at +4. So which charges are stable isn't settled, nor is any level or energy that this undercuts.", "These numbers aren't settled, and are only for information. The charges that came out stable are +3, +1 and −1.", "With the Fermi level less than 0.16 eV above the valence-band top its energy is below zero, so it would form until it had pushed the Fermi level back."], "on_the_method": {"known_error": "This sort of defect wasn't checked systematically, but donors' levels deeper than 0.1 eV were 0.4 eV from measured ones on average, and anion vacancies' 0.6 eV; formation energies were 0.5 eV off for Schottky and Frenkel pairs, nearly all in halides, and a like calculation of neutral oxygen vacancies was 0.8 eV off."}}, "run_times": {"this_property": ["Our DFT code, r²SCAN single point (24 atoms, 24 k-points): 15 s on 4 vCPUs (AMD EPYC).", "Our DFT code, r²SCAN single point (24 atoms, 120 k-points): 10 s on 16 vCPUs (AMD EPYC).", "Our DFT code, r²SCAN single point with band energies, 3 runs (24 atoms, 24 k-points): from 13 s (bands at 48 k-points) to 21 s (bands at 61 k-points) on 16 vCPUs, summing to 54 s.", "Our DFT code, HSE06 single point with band energies (24 atoms, 24 k-points, bands at 4 k-points): 2.8 min on 16 vCPUs (AMD EPYC).", "Our DFT code, r²SCAN single point with band energies (24 atoms, 75 k-points, bands at 4 k-points): 31 s on 4 vCPUs (AMD EPYC).", "Our DFT code, r²SCAN DFPT Γ-point phonons, permittivity and Born charges with their ground state (24 atoms, 24 k-points, further k-points of its own for the field's response): 1.8 min on 16 vCPUs (AMD EPYC).", "Our DFT code, r²SCAN DFPT Γ-point phonons with their ground state (24 atoms, 100 k-points): 3.3 min on 16 vCPUs (AMD EPYC).", "pydefect, finite-size charge corrections, 23 runs: 2 to 3 s each on 4 vCPUs (Intel Xeon), summing to 48 s.", "Its runs, timed or not, include those on the perfect crystal, and any on an element, but not those behind its hull of competing phases."]}}